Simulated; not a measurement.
{"property": "XPS core-level shifts at a defect", "host": "wurtzite BeO", "formula": "BeO", "space_group": "P6_3mc", "defect": "B on a site of Be", "symbol": "B_Be(+1)", "charge": 1, "series": ["Core-level shifts of the host's atoms around a guest on a site of Be in wurtzite BeO"], "method": "Every value is calculated by DFT, and not measured, in the plane-wave PAW program VASP 6.6.1. The cell has 224 sites, on a lattice from r²SCAN in our DFT code, with one mean-value k-point, a cutoff of 410 eV and the PAW files B_GW, Be_GW and O. The start is the lowest state of this charge in an earlier search of many sites, shapes and spins, in r²SCAN and HSE06. Its relaxation is in the meta-GGA r²SCAN, as a closed shell. That state's bonds, charges and core levels are used to choose at most three atoms, within 5.5 Å of the defect. On that structure, r²SCAN, the screened hybrid HSE06 and the GGA PBEsol give each one's binding energy as the difference of two total energies (ΔSCF), without and with a whole core hole. Its electron leaves the cell, the valence electrons relax, and the atoms and the other core electrons are held. The hole has no spin, and there is no spin–orbit coupling. Such an energy holds a constant of the PAW file, so only its shift is given, from a reference in the same supercell. Our own code aligns each cell with the perfect one by its far atoms' core levels, and takes out the potential of a charged defect's images, as Kumagai and Oba's point charges (Phys. Rev. B 89, 195205) in the crystal's calculated static permittivity. Bader charges are from critic2, with the smooth valence density summed in the whole density's basins, so they can differ from all-electron ones. The warm-ups start from neutral atoms' density, which in a charged cell draws a harmless warning from VASP's mixer (BRMIX).", "definitions": "A positive shift is to a higher binding energy. It's that between two peaks of one sample, with one Fermi level, in the limit of few defects. A defect that moves the Fermi level also moves all the peaks together, which isn't counted. A charged defect's own potential is counted, with no screening by free carriers or by a nearby defect of the other sign. The initial-state part is from the Kohn–Sham core level in the ground state, and the screening part is the rest, which is negative where the electrons screen the hole better than at the reference. The final state is the one that an SCF with a closed shell reached, and there are no satellites, widths or intensities. Few atoms lie beside a dilute defect, so a shift doesn't show that its peak could be seen. A small v is a vacancy.", "lab_check": "This method missed its lab check, whose mark was a mean miss of 25%. On 36 shifts of a host's atom with one or two known bonds changed, r²SCAN's mean miss was 0.63 eV, or 56% of the measured shifts' mean size (59% in HSE06 and 52% in PBEsol). Of the 34 that were measured at 0.3 eV or more, it gave 33 the right sign and 1 almost no shift, but it gave the smaller shift of Si–H in silicon the wrong sign. All are lines of O, C, Si, Ge or As, so no metal's line was checked, and none was measured at a lone defect in a bulk crystal. They are of the same bond at a surface, at an interface or in a film, where its strain, screening and charge differ. Our shift was too large in 13 of the 14 where our defect was charged (mostly O–H), and too small in 15 of the 22 where it was neutral. On 6 shifts between two forms of a guest, mostly in heavily doped or implanted samples, r²SCAN's mean miss was 2.55 eV (89%), with every sign right. Most of that miss is from two shifts in SiO₂ between forms of opposite charge, which it made about 2.5 times too large.", "known_error": "In our tests in r²SCAN, a cell about twice as large moved 35 shifts at 16 charged defects by a mean 0.02 eV (1.5% of their mean size) and at most 0.08, and 12 shifts at 6 neutral ones by a mean 0.04 eV (6%) and at most 0.15, at a deep defect in silicon. A cutoff of 600 eV with harder PAW files for the light elements moved 20 shifts by a mean 0.01 eV (0.7%). Like atoms' core levels in the perfect cells differ by up to 0.04 eV, and mostly by under 0.01, so a shift of under 0.1 eV means little. Searching 61 defects again, with three times the random moves, found a lower state at 7 of their 183 stable charges (4%).", "notes": ["B's own line isn't given, as this defect is the reference for B's other forms in this crystal.", "For Be 1s, r²SCAN's initial-state shifts are rough, and so are its screening parts. The whole shifts aren't affected."], "lines": [{"line": "O 1s", "atom": "O3", "which": "the O whose bonds the defect changes most, or one of several such, which is on or near a site of its own, 1.5 Å from the nearest part of the defect", "neighbours_in_r²SCAN": "1 B at 1.51 Å and 3 Be at 1.73 Å", "Bader_charge_in_r²SCAN_e": -1.69, "against": "the line of O in the perfect crystal", "shift_eV": {"r²SCAN": 1.54, "HSE06": 1.55, "PBEsol": 1.52}, "agreement_between_methods": "The three methods agree on the sign. They span 0.03 eV, or 2% of their mean size.", "parts_in_r²SCAN_eV": {"initial_state": 1.66, "screening": -0.12}, "alignment_and_images_included_in_r²SCAN_eV": 0.5, "reference_sites_in_r²SCAN": [{"neighbours": "4 Be at 1.64 to 1.65 Å", "Bader_charge_e": -1.72}]}, {"line": "Be 1s", "atom": "Be8", "which": "of the Be at and around the defect, the one with the largest initial-state shift, which is on or near a site of its own, 2.7 Å from the nearest part of the defect", "neighbours_in_r²SCAN": "4 O at 1.63 to 1.72 Å", "Bader_charge_in_r²SCAN_e": 1.72, "against": "the line of Be in the perfect crystal", "shift_eV": {"r²SCAN": 0.81, "HSE06": 0.82, "PBEsol": 0.8}, "agreement_between_methods": "The three methods agree on the sign. They span 0.02 eV, or 2% of their mean size.", "parts_in_r²SCAN_eV": {"screening": 0.0}, "alignment_and_images_included_in_r²SCAN_eV": 0.49, "reference_sites_in_r²SCAN": [{"neighbours": "4 O at 1.64 to 1.65 Å", "Bader_charge_e": 1.72}]}], "structure_in_r²SCAN": {"shape": "One B lies on a 4-fold site of Be, with 4 O at 1.51 Å.", "largest_force_eV_per_Å": 0.01, "triplet_above_the_closed_shell_at_this_structure_and_k_point_eV": 9.0, "nearest_and_most_shifted_atoms": {"columns": "atom, x, y and z (Å from the defect's middle), Bader charge (e), and initial-state shift (eV; Be 1s and O 1s) from its own site in the perfect crystal, or for one of the defect's own atoms from its reference", "rows": ["B1 0.000 0.000 0.000 +2.37 –", "O2 0.000 1.421 -0.498 -1.69 +1.66", "O3 1.231 -0.711 -0.498 -1.69 +1.66", "O4 -1.231 -0.711 -0.498 -1.69 +1.66", "O5 0.000 0.000 1.514 -1.68 +1.64", "Be6 1.374 -0.793 2.175 +1.72 +0.81", "Be7 0.000 1.588 2.175 +1.72 +0.81", "Be8 -1.375 -0.794 2.176 +1.72 +0.81", "Be9 1.376 2.328 0.014 +1.72 +0.80", "Be10 1.328 -2.356 0.014 +1.72 +0.80", "Be11 2.705 0.028 0.014 +1.72 +0.80", "Be12 -1.328 -2.356 0.014 +1.72 +0.80", "Be13 -1.377 2.328 0.014 +1.72 +0.81", "Be14 -2.705 0.028 0.014 +1.72 +0.81", "Be15 0.000 1.536 -2.229 +1.72 +0.80", "Be16 1.330 -0.768 -2.229 +1.72 +0.80"]}, "primitive_cell_Å": ["2.6907 0.0000 0.0000", "-1.3454 2.3303 0.0000", "0.0000 0.0000 4.3706"], "supercell_matrix": [[-3, -5, 1], [-5, -3, -1], [4, 1, -2]], "nearest_image_Å": 12.5}, "run_times": ["r²SCAN relaxation in VASP, with core levels and a triplet's single point (224 atoms): 412 s on 16 vCPUs (AMD EPYC).", "r²SCAN relaxation of the perfect cell in VASP, with core levels (224 atoms): 248 s on 16 vCPUs (AMD EPYC).", "r²SCAN single point in VASP, and its Bader charges in critic2, 2 runs (224 atoms): 470 to 473 s each on 16 vCPUs (AMD EPYC).", "r²SCAN single points without a core hole and with each, in VASP, from a semilocal warm-up, 3 runs (224 atoms): 400 to 689 s each on 16 vCPUs (AMD EPYC, Intel Xeon).", "HSE06 single point without a core hole, in VASP, from a semilocal warm-up, 2 runs (224 atoms): 749 to 876 s each on 16 vCPUs (AMD EPYC, Intel Xeon).", "HSE06 single point with a core hole, in VASP, from a semilocal warm-up, 4 runs (224 atoms): 675 to 1,965 s each on 16 vCPUs (AMD EPYC, Intel Xeon).", "PBEsol single points without a core hole and with each, in VASP, from a semilocal warm-up, 3 runs (224 atoms): 211 to 823 s each on 16 vCPUs (AMD EPYC).", "PBEsol single point without a core hole, in VASP, from a semilocal warm-up (224 atoms): 63 s on 16 vCPUs (AMD EPYC)."]}